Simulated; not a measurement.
{"formula": "Pd8AlSb2", "space_group": "C2/m", "property": "electric field gradients and quadrupole couplings", "method": {"name": "r²SCAN", "program": "our DFT code", "known_error": "In our tests on 74 crystals, 83 quadrupole couplings of various elements lay typically 10% from the measured ones, and within 25% four times in five, though small ones can be far off."}, "notes": ["The gradients are for atoms at rest. Vzz is the tensor's principal value of largest size. A coupling is the size of eQVzz/h, for the isotope's tabulated quadrupole moment Q (Stone, IAEA, INDC(NDS)-0833, 2021). A site's number counts its element's sites in the structure's order.", "Spin–orbit coupling is left out, which can move the gradients at and beside Sb. In our tests it moved some heavy elements' by next to nothing, and Bi's in Bi₂Se₃ by over half."], "caution": "Some of these results are doubtful; see the notes after them.", "values": {"sites": {"Pd1": {"Vzz_1e21_V_per_m2": -2.54, "asymmetry": 0.91, "isotope": "105Pd", "quadrupole_coupling_size_MHz": 40.6, "highest_NQR_line_MHz": 10.9}, "Pd2": {"Vzz_1e21_V_per_m2": 2.05, "asymmetry": 0.24, "isotope": "105Pd", "quadrupole_coupling_size_MHz": 32.7, "highest_NQR_line_MHz": 9.69}, "Pd3": {"Vzz_1e21_V_per_m2": -2.18, "asymmetry": 0.52, "isotope": "105Pd", "quadrupole_coupling_size_MHz": 34.9, "highest_NQR_line_MHz": 9.97}, "Pd4": {"Vzz_1e21_V_per_m2": 4.59, "asymmetry": 0.37, "isotope": "105Pd", "quadrupole_coupling_size_MHz": 73.3, "highest_NQR_line_MHz": 21.4}, "Al": {"Vzz_1e21_V_per_m2": -1.63, "asymmetry": 0.91, "isotope": "27Al", "quadrupole_coupling_size_MHz": 5.79, "highest_NQR_line_MHz": 1.55}, "Sb": {"Vzz_1e21_V_per_m2": 6.07, "asymmetry": 0.17, "Vzz_axis": "along a", "isotope": "121Sb", "quadrupole_coupling_size_MHz": 79.7, "highest_NQR_line_MHz": 23.8}}}, "structure": {"cell": {"a": 14.222, "b": 4.252, "c": 6.45, "beta": 113.35}, "sites": [["Pd", "4i", 0.0892, 0, 0.4333], ["Pd", "4i", 0.1669, 0, 0.9365], ["Pd", "4i", 0.3185, 0, 0.7417], ["Pd", "4i", 0.4736, 0, 0.1948], ["Al", "2a", 0, 0, 0], ["Sb", "4i", 0.3223, 0, 0.3304]], "relaxed_in": "r²SCAN", "starting_structure": "a calculated one from the Alexandria database"}, "ground_state": {"method": "r²SCAN", "program": "our DFT code", "energy_above_hull_meV_per_atom": 41, "magnetic_order": "none"}, "notes_on_the_results": {"notes": ["At Sb, a coarser mesh of k-points changes the gradient by 5%.", "By Löwdin's projections, Sb's p orbital along the axis of Vzz holds 1.05 electrons, and the two across it 1.11 each on average. These counts move charge from anions to cations, so they compare only between sites with like neighbours, and to about 0.03 electron. In our tests an imbalance of under 0.2 electron followed the gradient poorly.", "The gradient at Pd1, Pd2, Pd3 and Pd4 is what is left of large parts that cancel. In our repeats of gradients over 0.3 × 10²¹ V/m² that passed our other checks, our DFT code's and VASP's sizes differed by over a quarter at 3 of 36 sites of Pd and 12 of 55 of Pt.", "At Pd1, Pd2, Pd3, Pd4 and Al, a coarser mesh of k-points may change the gradient by up to a quarter, or by 0.04 × 10²¹ V/m² where it is small.", "Where the asymmetry is near 1, Vzz's sign and axis say little."]}, "run_times": {"this_property": ["Our DFT code, r²SCAN single point with electric field gradients, 2 runs (11 atoms): 10 s (512 k-points) and 33 s (1,080 k-points) on 16 vCPUs.", "Our DFT code, r²SCAN single point (11 atoms, 512 k-points): 38 s on 16 vCPUs (Intel Xeon).", "Together these used 22 vCPU-minutes."]}}